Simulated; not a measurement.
{"formula": "C16H22Fe3N2O20P4", "space_group": "P-1", "property": "magnetic moments under pressure", "method": {"name": "r²SCAN+rVV10, from cells of slightly less and more volume with the shape and atoms relaxed, at 0 K", "program": "dft", "known_error": "In our tests of r²SCAN on three strongly magnetic metals, the net moment's fall with pressure was within 12% of the measured one in two of them, but three times too small in YFe₂, and in 29 crystals whose d ln m/d ln V was 1 or more, another meta-GGA found no magnetic order in half, and typically differed by a factor of two in the rest."}, "notes": ["Its molecules, chains or layers are only weakly bound to one another, so the modulus, and any slope per GPa, is rough.", "The remaining notes are on the crystal's structure and ground state.", "Without a U, r²SCAN+rVV10 can turn an insulating salt or complex with moments into a metal.", "r²SCAN+rVV10 can give a metal moments that are too large, or that the real one lacks, and can choose the wrong order."], "caution": "The crystal's structure or ground state is in some doubt; see the notes after the results.", "structure": {"cell": {"a": 8.831, "b": 8.831, "c": 9.977, "alpha": 102.29, "beta": 109.21, "gamma": 108.56}, "sites": [["N", "2i", 0.4518, 0.6782, 0.9998], ["H", "2i", 0.0101, 0.6579, 0.0719], ["H", "2i", 0.0444, 0.5265, 0.6305], ["H", "2i", 0.1006, 0.8555, 0.5138], ["H", "2i", 0.0878, 0.7879, 0.8632], ["H", "2i", 0.1161, 0.3011, 0.2271], ["H", "2i", 0.1257, 0.5942, 0.2148], ["H", "2i", 0.3035, 0.5114, 0.0728], ["H", "2i", 0.3332, 0.7496, 0.6743], ["H", "2i", 0.4031, 0.1574, 0.0775], ["H", "2i", 0.439, 0.2787, 0.8981], ["H", "2i", 0.485, 0.8762, 0.3905], ["Fe", "1a", 0, 0, 0], ["Fe", "2i", 0.2616, 0.2513, 0.5362], ["C", "2i", 0.0212, 0.6381, 0.1784], ["C", "2i", 0.0845, 0.8111, 0.3029], ["C", "2i", 0.1493, 0.4962, 0.8449], ["C", "2i", 0.162, 0.5681, 0.7343], ["C", "2i", 0.2994, 0.556, 0.979], ["C", "2i", 0.3217, 0.6934, 0.7592], ["C", "2i", 0.4272, 0.4874, 0.4253], ["C", "2i", 0.4676, 0.7475, 0.8948], ["P", "2i", 0.0834, 0.101, 0.7349], ["P", "2i", 0.2833, 0.9654, 0.3014], ["O", "2i", 0.0036, 0.0809, 0.3802], ["O", "2i", 0.0197, 0.2406, 0.1231], ["O", "2i", 0.1319, 0.7869, 0.4451], ["O", "2i", 0.1451, 0.112, 0.8989], ["O", "2i", 0.2298, 0.0152, 0.1645], ["O", "2i", 0.2421, 0.216, 0.716], ["O", "2i", 0.2699, 0.3974, 0.4029], ["O", "2i", 0.3795, 0.1131, 0.4541], ["O", "2i", 0.4047, 0.8713, 0.2896], ["O", "2i", 0.4711, 0.5547, 0.3385]], "relaxed_in": "r²SCAN+rVV10", "starting_structure": "a measured one from the Crystallography Open Database"}, "values": {"log_moment_slope_with_log_volume": -0.11, "hydrostatic_bulk_modulus_GPa": 22.5}, "ground_state": {"method": "r²SCAN+rVV10", "program": "dft", "energy_above_hull_meV_per_atom": 190, "magnetic_order": "ferrimagnetic", "kind_of_order_is_decided_in_this_method": false}, "notes_on_the_results": {"notes": ["With 2% less and more volume (steps of 0.02 in ln V), and the shape and atoms relaxed, in the same magnetic order, the pressure changes by +0.48 and −0.42 GPa, which is a bulk modulus of 22.5 GPa. Each 1% of volume changes a by 0.59%, b by 0.52% and c by 0.06%, and the angles too.", "The integral of the spin density's size, which is 0.19 μB per atom, changes by +0.23% when squeezed and by −0.22% when stretched, so d ln m/d ln V is −0.11. The net moment changes by −0.029 and +0.026 μB per formula unit.", "The remaining notes are on the crystal's structure and ground state.", "The magnetic order is undecided, since the lowest states are too close to rank with confidence.", "The ground state's Fermi level lies less than 0.1 eV above a gap of about 0.4 eV, with 1 electron between them for every 67 atoms."]}, "run_times": {"this_property": ["r²SCAN+rVV10 relaxation in a fixed cell, 11 runs (67 atoms, 175 k-points, spin-polarised): from 6.0 min (11 steps) to 27 min (6 steps) on 16 vCPUs, summing to 2.1 h."]}}